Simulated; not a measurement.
{"solid": "RuAl2", "about": "A crystal that was tested as a rival to conductors in their atomic layer deposition. It may be unstable, or no solid at these temperatures. It was relaxed from 2 structures of databases, of which the lowest goes on, with no shaking. No other forms were searched, so this needn't be the lowest or the usual one.", "method": "Plane-wave PAW DFT, with no Hubbard U or spin–orbit coupling. rev-vdW-DF2 made the structures, and the other functionals are single points on those. Each energy had a search for lower electronic states, and is extrapolated to no smearing. optB88-vdW is close kin to rev-vdW-DF2, so their agreement shows little, and RPBE has no dispersion, which leaves layered and molecular crystals strained or unbound. Every functional's thermal terms come from rev-vdW-DF2's harmonic phonons (by phonopy), at a fixed volume, with no electronic, magnetic or configurational entropy. Melting, sublimation and other changes of phase are ignored.", "lab_check": "Against 26 measured enthalpies of formation of silicides and aluminides, the mean absolute error was 0.032 eV an atom (5.9% of the mean size) in rev-vdW-DF2, 0.046 (8.6%) in r²SCAN+rVV10, 0.049 (9.1%) in optB88-vdW and 0.026 (4.8%) in RPBE. In rev-vdW-DF2, 226 differences between them of over 0.1 eV an atom (0.29 on average) were 15% off, and 100% had the right sign. So rev-vdW-DF2 met our pass mark (0.07 eV an atom and 15%, with differences under 50% off and 85% right in sign). Other solids weren't checked.", "formation_in_eV_an_atom": {"from": "solid Ru and solid Al", "static_energy": {"rev-vdW-DF2": -0.686, "r²SCAN+rVV10": -0.758, "optB88-vdW": -0.702, "RPBE": -0.687}, "agreement_on_that": "The methods agree on the sign, and range over 0.07 eV an atom, or 10% of their mean.", "enthalpy_at_298_K": {"rev-vdW-DF2": -0.681, "r²SCAN+rVV10": -0.753, "optB88-vdW": -0.697, "RPBE": -0.682}, "free_energy_at_200_°C": {"rev-vdW-DF2": -0.654, "r²SCAN+rVV10": -0.726, "optB88-vdW": -0.671, "RPBE": -0.655}, "free_energy_at_300_°C": {"rev-vdW-DF2": -0.648, "r²SCAN+rVV10": -0.72, "optB88-vdW": -0.665, "RPBE": -0.649}, "free_energy_at_400_°C": {"rev-vdW-DF2": -0.642, "r²SCAN+rVV10": -0.714, "optB88-vdW": -0.659, "RPBE": -0.643}}, "in_rev-vdW-DF2": {"space_group": "Fddd (70)", "volume_in_Å³_an_atom": 13.92, "shortest_distances_in_Å": {"Al–Al": 2.605, "Al–Ru": 2.577, "Ru–Ru": 3.205}, "structure": {"cell": {"a_Å": 5.96, "b_Å": 4.996, "c_Å": 4.659, "alpha": 76.146, "beta": 54.479, "gamma": 49.375}, "fractional_positions": "Al 0.4210 0.0790 0.4210; Al 0.0790 0.4210 0.0790; Al 0.8290 0.1710 0.8290; Al 0.1710 0.8290 0.1710; Ru 0.7500 0.7500 0.7500; Ru 0.5000 0.5000 0.5000"}, "other_forms": [{"space_group": "I4/mmm (139)", "higher_by_eV_an_atom": 0.033}], "phonons": {"atoms_in_the_supercell": 36, "highest_in_cm⁻¹_with_no_LO–TO_splitting": 457, "zero_point_energy_in_eV_an_atom": 0.049, "entropy_at_298_K_in_J/K_a_mole_of_formula_units": 68.2}}, "Kohn–Sham_gap_in_eV_on_the_k-mesh,_which_can_miss_the_band_edges_or_a_crossing": {"rev-vdW-DF2": 0.08, "r²SCAN+rVV10": 0.17, "optB88-vdW": 0.09, "RPBE": 0.09}, "run_times": ["rev-vdW-DF2 relaxation of a crystal, 2 runs (3 to 6 atoms): 7 to 10 s each on 16 vCPUs (AMD EPYC).", "rev-vdW-DF2 single point, with a search for lower electronic states, 2 runs (3 to 6 atoms): 15 to 17 s each on 16 vCPUs (AMD EPYC, Intel Xeon).", "r²SCAN+rVV10 single point, with a search for lower electronic states (6 atoms): 26 s on 16 vCPUs (AMD EPYC).", "optB88-vdW single point, with a search for lower electronic states (6 atoms): 16 s on 16 vCPUs (AMD EPYC).", "RPBE single point, with a search for lower electronic states (6 atoms): 15 s on 16 vCPUs (AMD EPYC).", "rev-vdW-DF2 forces for phonopy's finite displacements, in the DFT code (36 atoms): 52 s on 16 vCPUs (AMD EPYC)."]}